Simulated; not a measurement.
{"formula": "ZnSb2O3Cl2", "space_group": "Pnma", "property": "spin–orbit splittings at the band edges", "method": {"name": "r²SCAN with spin–orbit coupling", "program": "dft", "known_error": "In our tests on 11 semiconductors with no atom heavier than tellurium, r²SCAN's split-off energies were typically 5% under the measured ones (in Carrier and Wei, arXiv:cond-mat/0403409), while its gaps are usually too narrow, and its spin splittings have had only one test against measurement (Sakano et al., arXiv:1205.3005)."}, "notes": ["The bands, and so the gap, were made self-consistent with spin–orbit coupling, with no atom moved.", "The crystal has an inversion, which with time reversal keeps every level twofold, so no band's spins are split.", "Coordinates of k are in the reciprocal axes of the conventional cell.", "The remaining notes are on the crystal's structure and ground state.", "The gap in r²SCAN+rVV10 is typically 20 to 30% too narrow, by our tests."], "structure": {"cell": {"a": 16.98, "b": 5.546, "c": 6.44}, "sites": [["Zn", "4c", 0.0902, 0.25, 0.0206], ["Sb", "4c", 0.2428, 0.25, 0.7542], ["Sb", "4c", 0.3854, 0.25, 0.1807], ["O", "4c", 0.2836, 0.25, 0.0373], ["O", "8d", 0.1591, 0.0167, 0.8542], ["Cl", "4c", 0.1222, 0.25, 0.3584], ["Cl", "4c", 0.4713, 0.25, 0.6328]], "relaxed_in": "r²SCAN+rVV10", "starting_structure": "a measured one from the Crystallography Open Database"}, "values": {"r²SCAN_gap_without_the_coupling_eV": 4.28, "r²SCAN_gap_with_the_coupling_eV": 4.23, "valence_top_at": "near k = (0, 0, 0.25)", "conduction_bottom_at": "near k = (0, 0, 0.42)", "valence_spin_splitting_meV": 0, "valence_spin_splitting_coefficient_α_eV_Å": 0, "conduction_spin_splitting_meV": 0, "conduction_spin_splitting_coefficient_α_eV_Å": 0}, "ground_state": {"method": "r²SCAN+rVV10", "program": "dft", "energy_above_hull_meV_per_atom": 0, "magnetic_order": "none"}, "notes_on_the_results": {"notes": ["Without the coupling, neither edge is a threefold level that lies clear of the other bands, so no split-off energy is given."]}, "run_times": {"this_property": ["r²SCAN single point (32 atoms, 18 k-points): 22 s on 4 vCPUs (AMD EPYC).", "r²SCAN single point (32 atoms, 72 k-points): 14 s on 16 vCPUs (AMD EPYC).", "r²SCAN single point with band energies, 2 runs (32 atoms, 18 k-points): 14 s (bands at 20 k-points) and 23 s (bands at 49 k-points) on 16 vCPUs (AMD EPYC).", "r²SCAN+SOC single point with band energies (32 atoms, 18 k-points, with a search for the band edges over many further k-points): 34 s on 16 vCPUs (AMD EPYC).", "Together these used 24 vCPU-minutes."]}}